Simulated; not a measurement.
{"formula": "Zr2AgC", "space_group": "Cmcm", "property": "optical response and colour of a metal", "method": {"name": "r²SCAN", "program": "dft", "known_error": "In our tests on 21 metals, its reflectance near 633 nm missed the measured one by 4 percentage points in the median, but by 19 to 28 in copper, TiN and AuAl₂, and in an earlier test by 38 in VN."}, "notes": ["The spectrum is that of independent particles, without local fields or spin–orbit coupling. The free electrons' damping isn't calculated, but taken as 0.1 eV. The transitions between bands are smeared by 0.1 eV, and their lifetimes, which would smooth peaks and dips, are left out.", "A reflectance is a flat surface's at normal incidence, and the colour is that of its mirror reflection in daylight. They and ε are means over polarisations. The film is free-standing and has that mean ε, and the sunlight is AM1.5G. The sphere is far smaller than the wavelength, and a value for a range is a mean over photon energy.", "r²SCAN puts the filled d bands of Ag too high, so any transitions from them begin too low, in a true metal by some tenths of an eV.", "The lowest plasmon is taken as the first energy at which ε₁ rises through zero with an ε₂ under 2, or under 5 if that zero is sharp. The strongest peak of energy loss can lie far higher. Over 8 eV ε₁ often grazes zero, so the plasmon can be many eV wide, and another zero could have counted. Its energy hasn't been tested against measurement."], "values": {"unscreened_plasma_energy_of_free_electrons_eV": 3.03, "least_unscreened_plasma_energy_over_polarisations_eV": 2.49, "polarisation_of_plasmon_and_onset": "along a", "lowest_plasmon_eV": 14.85, "interband_onset_eV": null, "reflectance_percent": {"450 nm": 43, "550 nm": 48, "633 nm": 55, "650 nm": 55}, "permittivity_at_633_nm": {"ε1": -1.8, "ε2": 18}, "interband_ε2": {"0.5 eV": 54, "0.75 eV": 34, "1 eV": 24, "1.25 eV": 26, "1.5 eV": 23, "2 eV": 17, "3 eV": 9.9, "5 eV": 8.8}, "plasmonic_quality_−ε1/ε2_at_633_nm": 0.1, "colour_CIELAB": {"L*": 75, "a*": 6, "b*": 7, "C*": 9}, "sunlight_absorbed_by_an_opaque_piece_percent": 47, "daylight_through_a_10_nm_film_percent": 33, "width_of_hyperbolic_range_eV": 0.0, "absorption_of_a_small_sphere_in_water_um2_per_um3": {"400 to 700 nm": 18, "700 to 1350 nm": 5.8}, "mean_interband_ε2_from_800_to_2500_nm": 30}, "structure": {"cell": {"a": 3.28, "b": 17.525, "c": 4.697}, "sites": [["Zr", "4c", 0, 0.1069, 0.25], ["Zr", "4c", 0, 0.2888, 0.25], ["Ag", "4c", 0, 0.4573, 0.25], ["C", "4c", 0, 0.6962, 0.25]], "relaxed_in": "r²SCAN", "starting_structure": "a calculated one from the Open Quantum Materials Database"}, "ground_state": {"method": "r²SCAN", "program": "dft", "energy_above_hull_meV_per_atom": 2, "magnetic_order": "none"}, "notes_on_the_results": {"notes": ["The free electrons' plasma energy is 3.03 eV (3.4 along a, 2.5 along b and 3.1 along c). The plasmon is given for light polarised along a, where the crystal conducts best. That polarisation's ε₁ first rises through zero at 0.87 eV, but with an ε₂ of 30 that is too damped to count as a plasmon. The lowest zero that is sharp, or has little loss, is the plasmon at 14.85 eV.", "For light polarised along a, the ε₂ of the transitions between bands is already over 1 at 0.3 eV, the lowest energy that is looked at, so no onset is given. A clear window, in which it stays under 1 just above the plasmon, is looked for only where the plasmon lies under 5 eV.", "At 633 nm, by axis, ε is −7.4 + 16i along a, 3.2 + 17i along b and −1.3 + 19i along c. Depending on the polarisation, it reflects 61% along a, 49% along b and 54% along c, a contrast of 12 points.", "The absorption of a small sphere of it in water has no strong, clear peak between 0.5 and 5 eV, but rises to 44 μm² per μm³ by 5 eV. The sphere's plasmon needs ε₁ near −3.5 and a small ε₂.", "From 0.88 eV to 2.37 eV, ε₁ is negative for one polarisation and positive for another, and that is the widest of several such stretches. But to count as hyperbolic it has to be larger in size than ε₂ in both, and no such range is 0.05 eV wide. Within that stretch it comes nearest at 1.76 eV, where ε is −8.2 + 25i along a, 4.3 + 17i along b and 2.7 + 18i along c."]}, "run_times": {"this_property": ["r²SCAN single point with independent-particle optics (8 atoms, 450 k-points, 61 empty bands): 15 min on 4 vCPUs (AMD EPYC)."]}}